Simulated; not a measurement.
{"series": "Core levels of the products of the adsorption of SiH4 on the bare (100) faces of group IV", "what_changes": "the crystal", "about": "These values are gathered from the members' own records, and the series may have further members that aren't given here. A pair of members is compared in the methods that have both. The methods disagree on it if two put it in opposite orders, each by more than any stated margin, and it's otherwise too close to tell if one is within that margin. Signs are counted likewise. A percentage is null where the mean size is within the margin. Agreement between methods doesn't show that they're right.", "quantities": [{"quantity": "Si 2p3/2 binding energy from the clean face's vacuum level, in eV", "methods_and_checks": ["Plane-wave PAW DFT in VASP 6.6.1, as the difference of total energies with and without a core hole, corrected on a surface for the hole's periodic images. Each functional takes the same structure, which r²SCAN+rVV10 in our DFT code relaxed, mostly from a learned potential's proposal. Each element's binding energies are tied to one measured line, so the functionals' agreement on their size shows little, and it's their changes between members that test them. The runs have a frozen core, and on our test molecules r²SCAN's 2p shifts of Al, Si, P and S were on average 6 to 7% larger than all-electron PySCF's, by up to 0.6 eV, and some metals' were off by as large a share or more. A small shift whose initial- and final-state parts nearly cancel can be off by a larger one. A member with unlike atoms of an element gives the sort that its note names. Unless the quantity names an element, that atom can be of another element from one member to the next, as the one that binds comes first. Outside metals each face has its own zero, its vacuum level, so a change of binding energy between faces includes that of their potentials, and spectra wouldn't show it as it stands. Members can differ in their site and coverage, and their own records have the known errors."], "members": [{"member": "bare diamond(100), with symmetric dimers (2×1)", "note": "2p3/2 of Si in SiH3, bonded to 3 H, and to C of the surface; its sort is unchecked against measurements", "r²SCAN": 105.93, "HSE06": 105.95, "PBEsol": 105.9}, {"member": "bare Si(100), with buckled dimers (p(2×2))", "note": "2p3/2 of Si in SiH3, bonded to 3 H, and to Si of the surface; its own record has a doubt; its sort is unchecked against measurements", "r²SCAN": 105.26, "HSE06": 105.29, "PBEsol": 105.2}], "agreement": {"margin": 0.1, "all methods": {"on_each_member's_sign": {"agree": 2, "disagree": 0}, "on_each_pair's_order": {"agree": 1, "disagree": 0}}, "HSE06 against r²SCAN": {"on_each_member's_sign": {"agree": 2, "disagree": 0}, "on_each_pair's_order": {"agree": 1, "disagree": 0}, "mean_difference": 0.025, "mean_absolute_difference_as_percent_of_the_mean_size": 0.0, "mean_absolute_difference_in_changes_between_members_as_percent_of_their_mean_size": 1.5}, "PBEsol against r²SCAN": {"on_each_member's_sign": {"agree": 2, "disagree": 0}, "on_each_pair's_order": {"agree": 1, "disagree": 0}, "mean_difference": -0.045, "mean_absolute_difference_as_percent_of_the_mean_size": 0.0, "mean_absolute_difference_in_changes_between_members_as_percent_of_their_mean_size": 4.5}}}, {"quantity": "shift from free SiH4's Si bonded to 4 H, in eV", "methods_and_checks": ["Plane-wave PAW DFT in VASP 6.6.1, as the difference of total energies with and without a core hole, corrected on a surface for the hole's periodic images. Each functional takes the same structure, which r²SCAN+rVV10 in our DFT code relaxed, mostly from a learned potential's proposal. Each element's binding energies are tied to one measured line, so the functionals' agreement on their size shows little, and it's their changes between members that test them. The runs have a frozen core, and on our test molecules r²SCAN's 2p shifts of Al, Si, P and S were on average 6 to 7% larger than all-electron PySCF's, by up to 0.6 eV, and some metals' were off by as large a share or more. A small shift whose initial- and final-state parts nearly cancel can be off by a larger one. A member with unlike atoms of an element gives the sort that its note names. Unless the quantity names an element, that atom can be of another element from one member to the next, as the one that binds comes first. Outside metals each face has its own zero, its vacuum level, so a change of binding energy between faces includes that of their potentials, and spectra wouldn't show it as it stands. Members can differ in their site and coverage, and their own records have the known errors."], "members": [{"member": "bare diamond(100), with symmetric dimers (2×1)", "note": "2p3/2 of Si in SiH3, bonded to 3 H, and to C of the surface; counted from free SiH4's Si bonded to 4 H; its sort is unchecked against measurements", "r²SCAN": -1.17, "HSE06": -1.15, "PBEsol": -1.2}, {"member": "bare Si(100), with buckled dimers (p(2×2))", "note": "2p3/2 of Si in SiH3, bonded to 3 H, and to Si of the surface; counted from free SiH4's Si bonded to 4 H; its own record has a doubt; its sort is unchecked against measurements", "r²SCAN": -1.84, "HSE06": -1.81, "PBEsol": -1.9}], "agreement": {"margin": 0.1, "all methods": {"on_each_member's_sign": {"agree": 2, "disagree": 0}, "on_each_pair's_order": {"agree": 1, "disagree": 0}}, "HSE06 against r²SCAN": {"on_each_member's_sign": {"agree": 2, "disagree": 0}, "on_each_pair's_order": {"agree": 1, "disagree": 0}, "mean_difference": 0.025, "mean_absolute_difference_as_percent_of_the_mean_size": 1.7, "mean_absolute_difference_in_changes_between_members_as_percent_of_their_mean_size": 1.5}, "PBEsol against r²SCAN": {"on_each_member's_sign": {"agree": 2, "disagree": 0}, "on_each_pair's_order": {"agree": 1, "disagree": 0}, "mean_difference": -0.045, "mean_absolute_difference_as_percent_of_the_mean_size": 3.0, "mean_absolute_difference_in_changes_between_members_as_percent_of_their_mean_size": 4.5}}}, {"quantity": "shift from the substrate's own line, of a surface atom that the species has changed, in eV", "methods_and_checks": ["Plane-wave PAW DFT in VASP 6.6.1, as the difference of total energies with and without a core hole, corrected on a surface for the hole's periodic images. Each functional takes the same structure, which r²SCAN+rVV10 in our DFT code relaxed, mostly from a learned potential's proposal. Each element's binding energies are tied to one measured line, so the functionals' agreement on their size shows little, and it's their changes between members that test them. The runs have a frozen core, and on our test molecules r²SCAN's 2p shifts of Al, Si, P and S were on average 6 to 7% larger than all-electron PySCF's, by up to 0.6 eV, and some metals' were off by as large a share or more. A small shift whose initial- and final-state parts nearly cancel can be off by a larger one. A member with unlike atoms of an element gives the sort that its note names. Unless the quantity names an element, that atom can be of another element from one member to the next, as the one that binds comes first. Outside metals each face has its own zero, its vacuum level, so a change of binding energy between faces includes that of their potentials, and spectra wouldn't show it as it stands. Members can differ in their site and coverage, and their own records have the known errors."], "members": [{"member": "bare diamond(100), with symmetric dimers (2×1)", "note": "1s of surface C bonded to 3 C, and to Si of the species; its sort is unchecked against measurements", "r²SCAN": -0.82, "HSE06": -0.78, "PBEsol": -0.78}, {"member": "bare Si(100), with buckled dimers (p(2×2))", "note": "2p3/2 of surface Si bonded to 3 Si, and to Si of the species; its own record has a doubt; its sort is unchecked against measurements", "r²SCAN": 0.19, "HSE06": 0.23, "PBEsol": 0.17}], "agreement": {"margin": 0.1, "all methods": {"on_each_member's_sign": {"agree": 2, "disagree": 0}, "on_each_pair's_order": {"agree": 1, "disagree": 0}}, "HSE06 against r²SCAN": {"on_each_member's_sign": {"agree": 2, "disagree": 0}, "on_each_pair's_order": {"agree": 1, "disagree": 0}, "mean_difference": 0.04, "mean_absolute_difference_as_percent_of_the_mean_size": 7.9, "mean_absolute_difference_in_changes_between_members_as_percent_of_their_mean_size": 0.0}, "PBEsol against r²SCAN": {"on_each_member's_sign": {"agree": 2, "disagree": 0}, "on_each_pair's_order": {"agree": 1, "disagree": 0}, "mean_difference": 0.01, "mean_absolute_difference_as_percent_of_the_mean_size": 5.9, "mean_absolute_difference_in_changes_between_members_as_percent_of_their_mean_size": 5.9}}}]}